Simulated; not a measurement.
{"formula": "Cs2Sn2O3", "space_group": "Pnma", "property": "refractive index and optical absorption", "method": {"name": "r²SCAN+rVV10 by independent particles, moved to HSE06's gap, without excitons, local fields, phonons or spin–orbit coupling", "program": "dft", "known_error": "In our tests on 54 crystals with direct gaps over 1.2 eV, it missed the refractive index measured below the gap by 3% on average, while Abbe numbers were about a quarter too high, and absorption near the edge was often only half the measured."}, "notes": ["The onsets share the error of HSE06's gap. In our tests on 31 oxides and halides of Zn, Cd, Ga, In, Ge, Sn or Sb, HSE06's gap was nearly always narrower than the measured one, by 0.55 eV on average.", "Coordinates of k are in the reciprocal axes of the conventional cell.", "The remaining notes are on the crystal's structure and ground state.", "The gap in r²SCAN+rVV10 is typically 20 to 30% too narrow, by our tests."], "values": {"refractive_index_at_long_wavelengths": 1.96, "electronic_permittivity": 3.86, "refractive_index_at_589_nm": 2.06, "refractive_index_at_589_nm_by_polarisation": {"along a": 2.01, "along b": 2.1, "along c": 2.05}, "birefringence_at_long_wavelengths": 0.064, "birefringence_at_589_nm": 0.087, "abbe_number": 13, "onset_of_direct_absorption_at_1_per_μm_eV": 3.48, "onset_above_band_gap_eV": 0.07, "onset_of_direct_absorption_at_10_per_μm_eV": 3.83, "direct_absorption_at_589_nm_per_μm": 0, "efficiency_of_an_ideal_solar_cell_0.5_μm_thick_by_direct_absorption_percent": 1.3}, "structure": {"cell": {"a": 13.623, "b": 6.087, "c": 8.839}, "sites": [["Cs", "4c", 0.0934, 0.25, 0.1662], ["Cs", "4c", 0.3701, 0.25, 0.9693], ["Sn", "4c", 0.1318, 0.25, 0.7221], ["Sn", "4c", 0.303, 0.25, 0.4226], ["O", "4c", 0.1587, 0.25, 0.4944], ["O", "8d", 0.2264, 0.5026, 0.7691]], "relaxed_in": "r²SCAN+rVV10", "starting_structure": "a measured one from the Crystallography Open Database"}, "ground_state": {"method": "r²SCAN+rVV10", "program": "dft", "energy_above_hull_meV_per_atom": 0, "magnetic_order": "none"}, "notes_on_the_results": {"notes": ["Every transition is moved up by 0.56 eV, which makes the least direct gap 3.45 eV, as in HSE06. The band gap in HSE06 is 3.41 eV, and without phonons nothing is absorbed between the two.", "The transition across r²SCAN+rVV10's least direct gap, at a point near k = (0, 0.25, 0.25), is weak: its Kane energy 2|p|²/m is 0.12 eV, as a mean over polarisations (0.36 along a, 0.00 along b and 0.00 along c). The first transition at that point whose mean Kane energy is 1 eV or more lies 0.59 eV higher.", "Some polarisation reaches 1 per μm at 3.45 eV, and at 3.59 eV all of them do, a spread of 0.14 eV. By axis, it is first reached at 3.45 eV along a, 3.59 eV along b and 3.51 eV along c.", "Up to 10 eV, the mean ε₂, smoothed, has peaks of 4.6 at 4.2 eV, 4.2 at 4.9 eV and 3.5 at 7.3 eV."]}, "run_times": {"this_property": ["HSE06 single point with band energies (28 atoms, 18 k-points, bands at 9 k-points): 61 s on 32 vCPUs (AMD EPYC).", "r²SCAN+rVV10 single point with independent-particle optics, 2 runs (28 atoms, 24 k-points): 58 s (1 k-point for the optics, 57 empty bands) and 8.3 min (132 empty bands) on 16 vCPUs (AMD EPYC).", "Together these used 3.0 vCPU-hours."]}}